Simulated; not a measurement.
{"formula": "InGaF4", "space_group": "C2/c", "property": "effective masses", "method": {"name": "r²SCAN+rVV10 without spin–orbit coupling or phonons, as the bare bands' conductivity masses, averaged over each edge's carriers at 300 K", "program": "The DFT code and BoltzTraP2 26.3.1", "known_error": "In our tests against HSE06 with spin–orbit coupling, r²SCAN's mean masses were 8% off for the electrons of 12 semiconductors and 13% off for the holes of nine, which were mostly too light."}, "notes": ["A carrier's mass is the harmonic mean over directions.", "The distance to the next band is the least at one k-point, among the states within 0.1 eV of the edge.", "Coordinates of k are in the reciprocal axes of the conventional cell.", "The remaining notes are on the crystal's structure and ground state.", "The gap of a halide in r²SCAN+rVV10 is typically 25 to 35% too narrow, by our tests."], "values": {"electron_mass_mₑ": 0.59, "electron_masses_by_direction_mₑ": {"along [101]": 0.52, "along b": 0.57, "at 10° from [10−1]": 0.71}, "electron_mass_within_layers_mₑ": 0.6, "electron_density_of_states_mass_mₑ": 0.92, "effective_density_of_conduction_states_at_300_K_per_cm3": 2.2e+19, "conduction_bottom_at": "near k = (0.32, 1, 0)", "distance_to_the_next_conduction_band_eV": 1.38, "hole_mass_mₑ": 2.3, "hole_masses_by_direction_mₑ": {"along b": 1.8, "at 20° from the normal to the ab plane": 1.9, "at 20° from a": 4.4}, "hole_mass_within_layers_mₑ": 2.6, "hole_density_of_states_mass_mₑ": 2.4, "effective_density_of_valence_states_at_300_K_per_cm3": 9e+19, "valence_top_at": "Γ", "distance_to_the_next_valence_band_eV": 1.26}, "structure": {"cell": {"a": 6.898, "b": 11.805, "c": 5.873, "beta": 112.34}, "sites": [["In", "4e", 0, 0.1294, 0.25], ["Ga", "4e", 0, 0.496, 0.25], ["F", "8f", 0.0044, 0.3939, 0.5088], ["F", "8f", 0.21, 0.007, 0.6207]], "relaxed_in": "r²SCAN+rVV10", "starting_structure": "a calculated one from the Alexandria database"}, "ground_state": {"method": "r²SCAN+rVV10", "program": "dft", "energy_above_hull_meV_per_atom": 62, "magnetic_order": "none"}, "notes_on_the_results": {"notes": ["The remaining notes are on the crystal's structure and ground state.", "Another structure of this formula, one from OQMD in space group C2/c too but with its atoms arranged differently, lies 60 meV per atom below the crystal."]}, "run_times": {"this_property": ["r²SCAN+rVV10 single point with band energies, 5 runs (12 atoms, 48 k-points): from 8 s (bands at 76 k-points) to 14 s (bands at 320 k-points) on 16 vCPUs (AMD EPYC), summing to 52 s.", "r²SCAN+rVV10 single point with band energies (12 atoms, 48 k-points, bands at 1 k-point): 9 s on 4 vCPUs (AMD EPYC).", "BoltzTraP2, band interpolation and Boltzmann transport (12 atoms, 2 bands, 589 irreducible k-points): 5 s on 4 vCPUs (AMD EPYC).", "Together these used 15 vCPU-minutes."]}}